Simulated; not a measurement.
{"formula": "Ta2NbMo", "space_group": "F-43m", "property": "relaxed structure and formation energy", "method": {"name": "r²SCAN", "program": "dft", "known_error": "On alloys and other crystals with few anions or none in our tests, it missed measured formation enthalpies by 0.05 eV per atom and volumes by 1.5% on average. Its competing phases and elements may have used any of our builds. Put on one zero, their energies agreed within 0.13 meV per atom in nine of ten, but about one magnetic run in fifty ended in another state."}, "notes": ["A learned potential took the relaxation's first steps, and DFT finished it. No distortion of lower symmetry was looked for, except any that an order of spins or orbitals brings, so the crystal may be unstable against one.", "The values with spin–orbit coupling rest on a further run, with no atom moved. All the others leave it out.", "The hull is built from a list of measured and predicted phases of these elements, in the same method. Most of those were relaxed by a learned potential and then loosely by DFT, which in a few left the potential's cell as it was.", "In our tests the cohesive energies of 22 transition metals missed by 0.4 eV per atom on average, and a compound carries its elements' errors in proportion.", "The states at the Fermi level are averaged over about 0.1 eV.", "A label such as Ta1 counts that element's sites, in the structure's order.", "The formation energy is relative to bcc Ta, bcc Nb and bcc Mo."], "structure": {"cell": {"a": 6.518}, "sites": [["Ta", "4a", 0, 0, 0], ["Ta", "4c", 0.25, 0.25, 0.25], ["Nb", "4b", 0.5, 0.5, 0.5], ["Mo", "4d", 0.75, 0.75, 0.75]], "relaxed_in": "r²SCAN", "before_relaxation": {"source": "a calculated one from the Open Quantum Materials Database", "space_group": "F-43m", "cell": {"a": 6.54}, "sites": [["Ta", "4a", 0, 0, 0], ["Ta", "4c", 0.25, 0.25, 0.25], ["Nb", "4b", 0.5, 0.5, 0.5], ["Mo", "4d", 0.75, 0.75, 0.75]]}}, "values": {"formation_energy_eV_per_atom": -0.053, "energy_above_hull_meV_per_atom": 66, "cohesive_energy_eV_per_atom": 7.05, "band_gap_eV": 0.0, "states_at_fermi_level_per_eV_per_atom": 1.03, "unenhanced_sommerfeld_coefficient_mJ_per_K2_per_mol_of_atoms": 2.42, "density_g_per_cm3": 13.21, "volume_Å3_per_atom": 17.3, "magnetic_order": "none", "formation_energy_with_spin_orbit_eV_per_atom": -0.054, "band_gap_with_spin_orbit_eV": 0.0, "states_at_fermi_level_with_spin_orbit_per_eV_per_atom": 1.05, "dimensions_of_bonding": 3, "is_polar": false, "nearest_neighbours_Å": {"Ta–Mo": 2.82, "Ta–Nb": 2.82, "Ta–Ta": 2.82}, "neighbours": {"Ta1": "4 Ta at 2.82 Å, 4 Mo at 2.82 Å and 6 Nb at 3.26 Å", "Ta2": "4 Ta at 2.82 Å, 4 Nb at 2.82 Å and 6 Mo at 3.26 Å", "Nb": "10 Ta (4 at 2.82 and 6 at 3.26 Å) and 4 Mo at 2.82 Å", "Mo": "10 Ta (4 at 2.82 and 6 at 3.26 Å) and 4 Nb at 2.82 Å"}, "lowest_mixture_of_other_formulas": [{"formula": "Ta2Mo", "space_group": "I4/mmm", "share_of_atoms": 0.75, "formation_energy_eV_per_atom": -0.158, "structure_is_from": "Alexandria"}, {"formula": "Nb", "share_of_atoms": 0.25}], "energy_above_that_mixture_meV_per_atom": 66}, "notes_on_the_results": {"notes": ["Another structure of this formula, one from Alexandria in space group P4/mmm, lies 41 meV per atom below the crystal. That structure has a formation energy of −0.094 eV per atom and 17.4 Å³ per atom, and is listed with 4 atoms in its primitive cell. On its own mesh of k-points, that structure's gap is zero in r²SCAN.", "No lower state came from starting with parallel or opposed spins. The first, coarse run had moments, which died in the relaxation."]}, "run_times": {"relaxation_and_ground_state": ["The learned potential PET-MAD, first guess at the structure, which DFT may not use (4 atoms): 18 s on 4 vCPUs (AMD EPYC).", "r²SCAN single point, 14 runs: from 6 s (4 atoms, 8×8×8 k-mesh, light settings) to 35 s (8 atoms, 256 k-points, spin-polarised, light settings) on 4 vCPUs (Intel Xeon), summing to 2.9 min.", "r²SCAN relaxation, 3 runs (4 atoms): from 15 s (8×8×8 k-mesh, spin-polarised, 4 steps) to 30 s (15×15×15 k-mesh, 3 steps) on 4 vCPUs (Intel Xeon), summing to 67 s.", "r²SCAN single point with band energies (4 atoms, 9×9×9 k-mesh, bands at 108 k-points): 13 s on 4 vCPUs (Intel Xeon).", "r²SCAN single point with density of states (4 atoms, 2,000 k-points): 11 s on 4 vCPUs (Intel Xeon).", "r²SCAN+SOC single point with density of states (4 atoms, 2,000 k-points): 8 s on 16 vCPUs (Intel Xeon).", "Together these used 21 vCPU-minutes."]}}